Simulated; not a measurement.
{"formula": "TiTa2O6", "space_group": "P4_2/mnm", "property": "phonon spectrum", "method": {"name": "harmonic phonons by finite displacements in r²SCAN+U", "program": "The DFT code for the forces and phonopy 4.13 for the interpolation, with our own scripts for the force constants and sums", "known_error": "In our tests of r²SCAN on magnetic insulators, mostly with a U, the highest optical frequency at Γ, without any longitudinal shift, was typically 1% from the measured one and at worst 35% (17 crystals), and the entropy, which lacks the spins' part, up to 22% too low (4)."}, "notes": ["The force constants are from frozen waves at 8 distinct wavevectors, on a superlattice that is at least 9 Å across. One 10.5 Å across wasn't run, since it might have passed our limits on one calculation's memory, time or number of runs.", "Its magnetic state has less symmetry than its space group, as has any distortion that comes with it, which can split modes, and where it makes two kinds of one named point, the softer is listed.", "The LO–TO splitting is from Born charges and ε∞ found by perturbation theory with PBEsol+U, on the crystal as relaxed in PBEsol+U, with a U of 4 eV on Ti, so the longitudinal modes and the highest frequency are less sure than the rest.", "On a superlattice under 10 Å across the displacements may be off by 5% or more, since it has few of the long waves on which they rest.", "The sums over the modes are given whether or not the crystal survives to each temperature, and leave out anharmonicity, thermal expansion and the spins' part.", "An instability between the calculated wavevectors could be missed, as could a weak one to a uniform strain.", "The Debye temperature is that of a Debye spectrum with the same mean frequency, and can lie far from the usual one, which rests on the sound waves.", "The dispersion's lines are in the reciprocal axes of the conventional cell, and run from Γ up to the wave that doubles the primitive cell. A point with * is interpolated, which is least sure for the lowest branches, and can make a real mode imaginary. At ζ = 0 the longitudinal modes have their shift for that direction. On a superlattice under 10 Å across, a low mode with * can be off by half or more, as one was in our test of HfVGe. The moments make some equivalent directions unlike. Each line is only one of those, and its indices don't say which.", "The values leave out spin–orbit coupling.", "The remaining notes are on the crystal's structure and ground state.", "r²SCAN+U can choose the wrong magnetic order, or give one to a crystal that really has none.", "A U can give moments to a compound with one d electron that really has none, as it does the metal SrVO₃, and VO₂, whose ions really pair."], "values": {"has_imaginary_modes": false, "highest_frequency_cm-1": 819, "optical_frequencies_at_gamma_cm-1": [51, 51, 117, 132, 149, 149, 192, 192, 202, 205, 211, 212, 212, 215, 227, 228, 229, 232, 263, 263, 282, 282, 297, 297, 302, 311, 390, 390, 398, 410, 420, 426, 429, 429, 437, 437, 453, 489, 489, 514, 558, 571, 572, 588, 588, 617, 633, 637, 648, 794, 819], "frequencies_at_zone_boundary_cm-1": {"Z": [39, 39, 57, 57, 108, 108, 129, 129, 154, 154, 169, 169, 187, 187, 227, 227, 245, 245, 258, 258, 270, 270, 271, 271, 274, 274, 298, 298, 390, 390, 411, 411, 420, 420, 424, 424, 453, 453, 458, 458, 482, 482, 552, 552, 553, 553, 602, 602, 626, 626, 643, 643, 810, 810], "M": [48, 48, 63, 63, 84, 84, 122, 122, 157, 157, 218, 218, 224, 224, 224, 224, 228, 228, 247, 247, 288, 288, 288, 288, 307, 307, 319, 319, 339, 339, 354, 354, 396, 396, 409, 409, 443, 443, 452, 452, 484, 484, 504, 504, 570, 570, 586, 586, 621, 621, 745, 745, 774, 774], "A": [50, 50, 68, 68, 113, 113, 117, 117, 166, 166, 186, 186, 225, 225, 230, 230, 240, 240, 247, 247, 250, 250, 304, 304, 318, 318, 322, 322, 337, 337, 367, 367, 407, 407, 408, 408, 444, 444, 463, 463, 482, 482, 492, 492, 549, 549, 601, 601, 621, 621, 744, 744, 775, 775], "X": [57, 57, 110, 111, 126, 127, 128, 129, 132, 132, 170, 170, 216, 216, 238, 239, 242, 243, 251, 255, 262, 262, 284, 284, 287, 288, 307, 308, 360, 360, 374, 374, 404, 405, 410, 410, 451, 452, 453, 454, 503, 506, 508, 509, 574, 578, 591, 593, 636, 637, 738, 739, 771, 777], "R": [70, 70, 102, 102, 119, 119, 137, 137, 149, 149, 180, 180, 202, 202, 228, 228, 243, 243, 250, 250, 254, 254, 266, 266, 290, 290, 322, 322, 358, 358, 382, 382, 410, 410, 426, 426, 432, 432, 474, 474, 492, 492, 506, 506, 564, 564, 599, 599, 634, 634, 751, 751, 762, 762]}, "dispersion_cm-1": {"(ζ, 0, 0)": {"ζ = 0": [0, 0, 0, 51, 51, 117, 133, 149, 149, 192, 192, 202, 205, 211, 212, 215, 227, 228, 229, 232, 241, 263, 282, 282, 297, 297, 302, 311, 333, 389, 390, 398, 410, 420, 426, 429, 429, 437, 437, 453, 489, 514, 520, 558, 571, 572, 588, 617, 633, 637, 648, 769, 793, 819], "ζ = 1/4*": [49, 54, 62, 85, 92, 116, 129, 137, 155, 159, 160, 188, 201, 218, 226, 231, 236, 240, 251, 266, 267, 269, 271, 275, 285, 287, 303, 303, 345, 366, 378, 405, 409, 410, 415, 417, 443, 443, 444, 454, 497, 510, 514, 516, 573, 585, 594, 605, 635, 643, 680, 768, 778, 799], "ζ = 1/2": [57, 57, 110, 110, 127, 127, 128, 128, 132, 132, 171, 171, 216, 216, 239, 239, 244, 244, 253, 253, 263, 263, 284, 284, 287, 287, 308, 308, 360, 360, 374, 374, 405, 405, 410, 410, 452, 452, 453, 453, 505, 505, 509, 509, 576, 576, 592, 592, 637, 637, 738, 738, 773, 773]}, "(ζ, ζ, 0)": {"ζ = 0": [0, 0, 0, 51, 51, 117, 133, 149, 149, 192, 192, 202, 205, 211, 212, 215, 227, 228, 229, 232, 241, 263, 282, 282, 297, 297, 302, 311, 333, 389, 390, 398, 410, 420, 426, 429, 429, 437, 437, 453, 489, 514, 520, 558, 571, 572, 588, 617, 633, 637, 648, 769, 793, 819], "ζ = 1/4*": [47, 55, 56, 64, 118, 123, 127, 130, 137, 169, 184, 186, 214, 215, 230, 240, 242, 245, 253, 254, 263, 268, 273, 275, 279, 295, 316, 319, 334, 350, 370, 392, 406, 407, 410, 420, 440, 442, 452, 457, 494, 494, 510, 520, 571, 575, 587, 591, 619, 647, 706, 769, 777, 790], "ζ = 1/2": [48, 48, 63, 63, 84, 84, 122, 122, 157, 157, 218, 218, 224, 224, 224, 224, 228, 228, 247, 247, 288, 288, 288, 288, 307, 307, 319, 319, 339, 339, 354, 354, 396, 396, 409, 409, 443, 443, 452, 452, 484, 484, 504, 504, 570, 570, 586, 586, 621, 621, 745, 745, 774, 774]}, "(0, 0, ζ)": {"ζ = 0": [0, 0, 0, 51, 51, 117, 133, 149, 149, 192, 192, 202, 205, 211, 212, 212, 227, 228, 229, 232, 246, 263, 263, 282, 282, 297, 297, 311, 389, 390, 398, 410, 420, 426, 429, 429, 437, 437, 453, 480, 489, 489, 558, 571, 572, 588, 588, 608, 617, 633, 637, 648, 794, 819], "ζ = 1/4*": [26, 27, 54, 54, 57, 125, 138, 140, 140, 177, 177, 178, 184, 213, 223, 224, 235, 236, 241, 245, 257, 265, 265, 279, 279, 297, 297, 300, 390, 390, 403, 413, 418, 425, 426, 426, 445, 445, 452, 473, 486, 486, 551, 560, 561, 585, 596, 596, 621, 630, 639, 646, 799, 818], "ζ = 1/2": [39, 39, 57, 57, 108, 108, 129, 129, 154, 154, 169, 169, 187, 187, 227, 227, 245, 245, 258, 258, 270, 270, 271, 271, 274, 274, 298, 298, 390, 390, 411, 411, 420, 420, 424, 424, 453, 453, 458, 458, 482, 482, 552, 552, 553, 553, 602, 602, 626, 626, 643, 643, 810, 810]}}, "density_of_states": {"bin_width_cm-1": 50, "percent_of_modes": [1, 7, 9, 7, 11, 14, 5, 6, 12, 7, 4, 6, 5, 1, 2, 4, 0]}, "mean_frequency_cm-1": 354, "mean_frequency_by_element_cm-1": {"Ti": 248, "Ta": 163, "O": 435}, "debye_temperature_of_the_mean_frequency_K": 679, "widest_gap_cm-1": 0, "zero_point_energy_meV_per_atom": 65.8, "vibrational_free_energy_meV_per_atom": {"50 K": 66, "100 K": 64, "200 K": 55, "298 K": 39, "600 K": -48, "1000 K": -218}, "vibrational_entropy_J_per_K_mol_atoms": {"50 K": 1.4, "100 K": 4.8, "200 K": 12.6, "298 K": 19.5, "600 K": 34.5, "1000 K": 46.7}, "isochoric_heat_capacity_J_per_K_mol_atoms": {"50 K": 2.8, "100 K": 7.6, "200 K": 15.2, "298 K": 19.2, "600 K": 23.2, "1000 K": 24.3}, "isochoric_specific_heat_at_298_K_J_per_g_K": 0.341, "mean_on_site_force_constant_N_per_m": {"Ti": 195, "Ta": 407, "O": 207}, "rms_displacement_along_one_axis_at_298_K_Å": {"Ti": 0.066, "Ta": 0.067, "O": 0.078}, "rms_displacement_along_one_axis_at_0_K_Å": {"Ti": 0.04, "Ta": 0.029, "O": 0.055}, "rms_displacement_by_axis_at_298_K_Å": {"Ti": {"c": 0.068, "perpendicular to c": 0.066}, "Ta": {"c": 0.063, "perpendicular to c": 0.068}, "O": {"c": 0.074, "perpendicular to c": 0.079}}}, "structure": {"cell": {"a": 4.814, "c": 9.144}, "sites": [["Ti", "2a", 0, 0, 0], ["Ta", "4e", 0, 0, 0.3292], ["O", "4f", 0.3139, 0.3139, 0], ["O", "8j", 0.2924, 0.2924, 0.3227]], "relaxed_in": "r²SCAN+U (U = 1.4 eV on Ti)", "starting_structure": "a calculated one from the Alexandria database"}, "ground_state": {"method": "r²SCAN+U", "program": "dft", "energy_above_hull_meV_per_atom": 18, "magnetic_order": "antiferromagnetic"}, "notes_on_the_results": {"notes": ["The optical frequencies at Γ are without the shift of the longitudinal modes, which takes none above the highest.", "The zone's boundary is listed only where a wave doubles the cell. The softest mode there has 88% of its kinetic energy on Ta, and moves the atoms mostly perpendicular to c. Ta moves furthest.", "The spectrum has no gap wider than 6 cm⁻¹.", "The forces are those of its calculated antiferromagnetic order at 0 K."]}, "run_times": {"this_property": ["r²SCAN+U single point, 132 runs (spin-polarised): from 69 s (36 atoms, 144 k-points) to 5.6 min (72 atoms, 72 k-points) on 16 vCPUs (AMD EPYC), summing to 7.4 h.", "PBEsol+U single point, 2 runs (36 atoms, 24 k-points, spin-polarised): 29 to 32 s each on 4 vCPUs (AMD EPYC).", "PBEsol+U single point, 2 runs (36 atoms, spin-polarised): 23 s (96 k-points) and 23 s (90 k-points) on 16 vCPUs (AMD EPYC).", "PBEsol+U search for the lowest filling of the orbitals (36 atoms, 12 k-points, spin-polarised, light settings): 3.3 min on 4 vCPUs (AMD EPYC).", "PBEsol+U relaxation (36 atoms, 54 k-points, spin-polarised, 6 steps): 55 s on 16 vCPUs (AMD EPYC).", "PBEsol+U single point with band energies, 2 runs (36 atoms, 90 k-points, spin-polarised): 39 s (bands at 18 k-points) and 1.7 min (bands at 91 k-points) on 16 vCPUs (AMD EPYC).", "PBEsol+U DFPT permittivity and Born charges with their ground state (36 atoms, 60 k-points, 240-point k-mesh for the field's response in a reduced basis, spin-polarised): 7.7 min on 32 vCPUs (AMD EPYC).", "phonopy, phonon spectrum and thermal properties from given force constants (18 atoms): 4 s on 4 vCPUs (AMD EPYC).", "phonopy, phonon density of states from given force constants (18 atoms): 2 s on 4 vCPUs (AMD EPYC).", "phonopy, phonon dispersion from given force constants (18 atoms): 2 s on 4 vCPUs (AMD EPYC).", "Together these used 124 vCPU-hours."]}}